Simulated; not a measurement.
{"formula": "SiP2O7", "space_group": "P2_1/c", "property": "relaxed structure and formation energy", "method": {"name": "r²SCAN", "program": "dft", "known_error": "On oxides and halides in our tests, it missed measured formation enthalpies by 0.07 eV per atom and volumes by 1% on average. Its competing phases and elements may have used any of our builds. Put on one zero, their energies agreed within 0.13 meV per atom in nine of ten, but about one magnetic run in fifty ended in another state."}, "notes": ["A learned potential took the relaxation's first steps, and DFT finished it. No distortion of lower symmetry was looked for, except any that an order of spins or orbitals brings, so the crystal may be unstable against one.", "The hull is built from a list of measured and predicted phases of these elements, in the same method. Most of those were relaxed by a learned potential and then loosely by DFT, which in a few left the potential's cell as it was.", "A label such as P1 counts that element's sites, in the structure's order.", "The gap in r²SCAN is typically 20 to 30% too narrow, by our tests."], "structure": {"cell": {"a": 4.729, "b": 12.032, "c": 9.079, "beta": 122.56}, "sites": [["Si", "4e", 0.068, 0.1494, 0.3467], ["P", "4e", 0.3308, 0.6974, 0.5525], ["P", "4e", 0.505, 0.5182, 0.804], ["O", "4e", 0.046, 0.7372, 0.5696], ["O", "4e", 0.1802, 0.0361, 0.262], ["O", "4e", 0.2187, 0.5646, 0.1421], ["O", "4e", 0.2436, 0.6874, 0.3672], ["O", "4e", 0.3515, 0.2363, 0.3358], ["O", "4e", 0.3877, 0.1108, 0.5631], ["O", "4e", 0.417, 0.5731, 0.6256]], "relaxed_in": "r²SCAN", "before_relaxation": {"source": "a measured one from the Crystallography Open Database", "space_group": "P2_1/c", "cell": {"a": 4.733, "b": 12.019, "c": 8.927, "beta": 120.98}, "sites": [["Si", "4e", 0.0622, 0.1505, 0.3462], ["P", "4e", 0.3319, 0.6969, 0.552], ["P", "4e", 0.4993, 0.5178, 0.8034], ["O", "4e", 0.065, 0.7366, 0.57], ["O", "4e", 0.1939, 0.0351, 0.2637], ["O", "4e", 0.2245, 0.564, 0.1399], ["O", "4e", 0.2517, 0.6856, 0.3668], ["O", "4e", 0.3646, 0.2367, 0.3356], ["O", "4e", 0.3994, 0.1105, 0.5648], ["O", "4e", 0.4163, 0.573, 0.6228]]}}, "values": {"formation_energy_eV_per_atom": -2.508, "energy_above_hull_meV_per_atom": 0, "cohesive_energy_eV_per_atom": 5.64, "band_gap_eV": 7.0, "gap_is_direct": true, "least_direct_gap_eV": 7.0, "density_g_per_cm3": 3.08, "volume_Å3_per_atom": 10.88, "magnetic_order": "none", "dimensions_of_bonding": 3, "is_polar": false, "nearest_neighbours_Å": {"P–O": 1.5, "Si–O": 1.74}, "neighbours": {"Si": "6 O (2 at 1.74, 1 at 1.75 and 3 at 1.78 Å) [SiO₆ octahedron]", "P1 and P2": "4 O at 1.50 to 1.60 Å", "O1, O2, O3, O4, O5 and O6": "1 P at 1.50 to 1.52 Å and 1 Si at 1.74 to 1.78 Å (P–O–Si 136 to 160°)", "O7": "2 P at 1.58 and 1.60 Å (133° apart)"}, "lowest_mixture_of_other_formulas": [{"formula": "Si5O(PO4)6", "space_group": "R-3", "share_of_atoms": 0.72, "formation_energy_eV_per_atom": -2.603, "structure_is_from": "the Materials Project"}, {"formula": "P2O5", "space_group": "Pnma", "share_of_atoms": 0.28, "formation_energy_eV_per_atom": -2.118, "structure_is_from": "the Materials Project"}], "energy_above_that_mixture_meV_per_atom": -40}, "measured": ["Measured at an unlisted temperature: a = 4.733 Å, b = 12.019 Å, c = 8.927 Å and β = 120.98° (Liebau and Hesse, Zeitschrift für Kristallographie 133, 213, 1971; COD 8103663). The relaxed volume is the same. In the measured cell, the relaxed fractional coordinates put every atom within 0.09 Å of its measured place.", "Measured on SiP2O7 (AIII, monoclinic, P21/c): density 3.046 g/cm³ (single crystal, X-ray density, X-ray diffraction).", "Measured: volume 11.01 Å³/atom (diffraction).", "Measured: volume 10.88 Å³/atom (diffraction)."], "notes_on_the_results": {"notes": ["Through its 6 O, Si shares corners with 6 P. Through its 4 O, each P shares corners with 3 Si and 1 P (P–O–P 133°).", "The formation energy is relative to diamond Si, black P (measured enthalpies usually start from red P or else from white P, which lies higher) and O₂ molecules.", "Another structure of this formula, one built by analogy with a form of GeP₂O₇, in space group P-1, lies 1 meV per atom above the crystal, which counts as a tie, and has nearly the same volume.", "The relaxed crystal is itself among the listed phases, one from the Materials Project, and the Materials Project or the COD lists a sample in its space group.", "No moments survive from a start with parallel spins.", "The band gap is direct, at Γ."]}, "run_times": {"relaxation_and_ground_state": ["The learned potential PET-MAD, first guess at the structure, which DFT may not use (40 atoms): 17 s on 4 vCPUs (AMD EPYC).", "r²SCAN single point, 2 runs (40 atoms): 12 s (24 k-points, spin-polarised) and 14 s (105 k-points) on 16 vCPUs (AMD EPYC).", "r²SCAN relaxation (40 atoms, 24 k-points, 5 steps): 12 s on 16 vCPUs (AMD EPYC).", "r²SCAN single point with band energies, 2 runs (40 atoms, 24 k-points): 8 s (bands at 5 k-points) and 17 s (bands at 64 k-points) on 16 vCPUs (AMD EPYC).", "Together these used 18 vCPU-minutes."]}}